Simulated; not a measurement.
{"material": "amorphous SiO₂/largely crystalline HfO₂ with an oxide layer of 75% C and 25% Lu", "family": "dipole layers between amorphous silica and largely crystalline hafnia", "design": {"dopant": "Lu", "codopant": "C", "share": 75}, "added_cations_1e14_per_cm2": {"C": 5.44, "Lu": 1.81}, "method": "Learned potentials made this structure. NEP89 quenched the two films, and PET-MAD relaxed them, and then, with every mass set to 25 u, melted the middle of the stack at 5000 K, held it at 3200 K for 4.5 ps, cooled it to 1400 K in 9 ps and then to 100 K, and relaxed it. r²SCAN at 500 eV (PAW, Γ point, dipole correction) then relaxed it for up to 12 steps, towards 0.12 eV/Å. Atoms tagged 0 stayed where the potentials put them, and those tagged 2 moved as one body. The undoped stacks' and crystalline oxides' values were calculated beforehand in the DFT code, with the same PAW files. A threshold shift is the vacuum step of a blank, which is the same stack with a layer of HfO₂, less this stack's. In trials with C alone, no chain of bonds joined the silica to the hafnia in 12 of 16 cells. The shift of such a cell is that of two separate faces with the oxide between them, and not of a bonded gate stack. About half of the carbon was free CO₂.", "check_against_measurements": "This method missed its check: for six elements, differences between mean shifts were 0.32 V off, where 0.25 was allowed and predicting no change gives 0.44. That supports a large change's direction, and not its size. The other quantities are unchecked. No measured shift was compared for C. No measured shift was compared for Lu.", "limits": "There is no silicon channel, gate metal or fixed charge, and the layer was put at the interface by hand. The potentials have no explicit long-range electrostatics. PET-MAD's energies favour large dipoles more than r²SCAN's do, so it probably exaggerates differences between layers. The slab's free faces can set its gap. The melt's height is fixed by an assumed volume for each oxide, which the added thickness mostly repeats.", "note": "This is one small glass. Its step scatters from glass to glass by 0.6 to 1.2 V, depending on the layer, so only the mean of many is a prediction. A state's shares are as the DFT code divides it among the atoms, and another division would give other shares.", "zero_of_the_shifts": "The blank only adds HfO₂ to HfO₂, which should shift nothing, yet its vacuum step lies 0.26 ± 0.05 V from that of the stack with no layer, for an unknown cause. So the zero of these shifts is unsure by about that much, and those from the blank were mostly more negative than the measured ones.", "threshold_shift_of_all_cells_V": {"mean": -0.466, "standard_error": 0.112, "cells": 119, "mean_from_the_stack_with_no_layer": -0.196}, "r2SCAN": {"vacuum_step_hafnia_less_silica_eV": -1.152, "slab_gap_eV": 4.533, "highest_filled_state_shares": {"Si": 0.0, "O": 0.96, "Hf": 0.04, "Lu": 0.0, "C": 0.0}, "lowest_empty_state_shares": {"Si": 0.0, "O": 0.39, "Hf": 0.6, "Lu": 0.0, "C": 0.0}, "threshold_shift_V": 0.301, "largest_force_left_eV_per_angstrom": 0.305, "dopants": {"C": {"effective_coordination_number": 2.32, "oxygen_bond_angstrom": 1.201, "share_of_its_oxygens_on_Si": 0.0, "share_of_its_oxygens_on_Hf": 0.43}, "Lu": {"effective_coordination_number": 4.8, "oxygen_bond_angstrom": 2.174, "share_of_its_oxygens_on_Si": 0.18, "share_of_its_oxygens_on_Hf": 0.64}}, "Si_O_Si_bridges": 46, "oxygens_on_one_Si": 4, "O_O_bonds": 0}, "structure_from_the_learned_potentials": {"cell_angstrom": [10.5, 10.5, 30.0], "elements": "Si O Si O O O O O O Si O O O O Si Si O Si O Si O O O O Si O Si Si O O Si O O Si Si Si O O O Si O Si O O O Si Si Si Si O O O O O O O O O O O Si Si O O Si O O Si O O O O O O O Hf Hf O O Hf O O O Hf O O Hf O Hf O O Hf O Hf O O Hf Hf O O Hf O O Hf O O O O Hf Hf Hf O O O O O Hf O Hf O O O O O O O O Hf Hf O O O Hf Hf Hf O O O O O O Hf Hf O Lu O C O O O Lu O O O O C O C O C C O C O O O O", "tags": "00010100001101010001111001111001111101100101001000011001000111011110001111212111112121212121211111221211212122221112212222211211122122121222122211111111111111111111111", "positions_angstrom": [[9.522, 5.212, 6.46], [1.116, 10.161, 7.671], [8.882, 2.516, 6.454], [1.274, 6.014, 12.876], [2.77, 6.05, 5.628], [8.256, 2.854, 12.381], [8.828, 3.955, 5.676], [6.67, 3.954, 9.026], [2.35, 8.626, 5.746], [1.227, 9.735, 6.081], [10.31, 8.105, 12.513], [9.315, 5.371, 12.502], [7.623, 1.512, 6.186], [4.225, 8.33, 10.045], [9.323, 7.994, 6.4], [3.387, 4.44, 9.194], [2.025, 3.406, 5.365], [4.542, 7.228, 8.911], [2.175, 1.933, 7.416], [2.477, 7.007, 13.457], [8.22, 0.637, 10.816], [0.945, 1.728, 9.742], [2.639, 2.182, 11.757], [5.944, 7.46, 8.092], [6.15, 8.318, 6.712], [3.393, 0.744, 13.927], [10.42, 6.505, 12.089], [9.958, 7.994, 9.55], [3.165, 0.234, 9.267], [8.635, 5.38, 7.828], [1.447, 2.0, 5.959], [6.026, 9.992, 9.926], [6.156, 2.213, 10.943], [4.351, 9.948, 10.107], [9.301, 3.904, 11.757], [1.487, 2.848, 10.836], [1.71, 0.561, 5.238], [4.256, 3.118, 9.463], [4.083, 10.402, 11.687], [3.375, 7.465, 6.196], [9.518, 6.581, 5.618], [7.36, 1.587, 11.854], [7.717, 8.217, 6.292], [4.259, 5.766, 9.561], [3.365, 7.484, 7.822], [2.111, 4.739, 6.342], [1.038, 8.968, 11.8], [8.258, 4.146, 8.803], [6.875, 0.624, 7.353], [3.033, 4.495, 7.637], [9.944, 7.774, 7.906], [6.793, 0.743, 13.067], [0.277, 3.264, 11.801], [5.924, 9.937, 6.805], [8.842, 2.826, 8.051], [8.491, 8.63, 9.971], [4.935, 7.755, 5.741], [0.576, 4.932, 6.84], [10.242, 9.147, 5.712], [0.638, 8.979, 10.192], [7.681, 10.032, 9.756], [5.787, 2.682, 9.452], [5.98, 1.523, 8.345], [10.265, 6.628, 10.431], [2.795, 0.732, 12.455], [8.95, 4.21, 10.226], [5.383, 8.498, 14.851], [1.67, 0.915, 8.568], [10.326, 1.927, 6.082], [8.086, 10.448, 8.198], [2.06, 4.182, 10.099], [1.35, 10.494, 12.226], [5.137, 3.563, 20.27], [3.936, 9.322, 17.583], [1.401, 4.67, 24.757], [5.203, 6.622, 15.01], [8.406, 6.116, 23.227], [4.189, 6.448, 16.679], [8.428, 8.902, 20.706], [10.2, 7.913, 20.687], [6.736, 6.238, 19.22], [9.206, 9.436, 17.293], [6.649, 2.28, 22.751], [8.334, 10.31, 19.182], [1.394, 2.227, 24.695], [0.804, 8.597, 17.178], [3.15, 3.523, 24.334], [1.431, 6.232, 21.091], [6.651, 3.53, 24.338], [1.392, 1.687, 20.946], [4.904, 9.921, 24.754], [4.944, 10.317, 19.03], [10.148, 7.522, 22.736], [3.08, 7.816, 20.726], [2.744, 6.922, 18.831], [8.136, 3.591, 20.444], [2.804, 7.927, 16.925], [8.553, 5.257, 19.42], [6.654, 10.25, 22.941], [8.407, 9.928, 24.752], [6.611, 7.743, 20.529], [3.154, 4.994, 22.942], [9.579, 1.354, 18.848], [1.336, 5.395, 19.304], [10.15, 10.249, 22.93], [10.123, 6.611, 19.1], [3.149, 2.273, 22.746], [4.917, 1.082, 21.12], [4.904, 0.864, 23.232], [10.154, 8.776, 24.32], [1.402, 0.861, 23.219], [10.143, 2.276, 22.74], [8.455, 6.404, 21.121], [1.46, 8.838, 21.004], [8.375, 1.034, 21.092], [8.402, 2.234, 24.703], [4.904, 6.112, 23.23], [2.397, 8.19, 12.296], [3.155, 8.775, 24.324], [6.664, 7.528, 22.745], [3.157, 7.521, 22.741], [3.156, 10.246, 22.933], [4.898, 4.673, 24.762], [1.13, 5.1, 16.949], [4.699, 8.958, 20.506], [1.403, 7.48, 24.69], [3.55, 1.233, 18.926], [10.001, 2.292, 20.46], [6.6, 2.288, 20.637], [8.414, 7.484, 24.702], [6.653, 5.0, 22.948], [6.023, 4.362, 17.417], [8.402, 0.868, 23.225], [1.403, 6.107, 23.223], [3.293, 2.353, 20.456], [4.897, 2.23, 24.708], [6.666, 9.042, 18.929], [4.909, 7.48, 24.7], [8.403, 4.678, 24.759], [10.153, 4.994, 22.938], [4.795, 6.436, 20.996], [6.659, 8.778, 24.33], [10.149, 3.524, 24.33], [1.405, 9.921, 24.745], [4.78, 5.249, 19.02], [10.398, 9.326, 19.091], [10.317, 9.1, 17.802], [6.784, 6.25, 10.842], [9.553, 0.784, 14.805], [6.633, 1.079, 19.012], [5.18, 10.221, 13.761], [7.526, 0.839, 15.932], [5.054, 3.674, 14.366], [6.862, 5.625, 15.773], [2.817, 3.493, 14.936], [0.537, 4.435, 16.177], [10.398, 4.053, 19.502], [6.776, 6.529, 11.956], [2.819, 4.1, 19.404], [7.007, 4.945, 16.864], [3.929, 3.564, 14.635], [8.189, 4.883, 17.387], [8.546, 0.807, 15.371], [6.766, 6.83, 13.081], [3.906, 6.238, 13.51], [10.459, 3.804, 15.429], [2.307, 7.631, 14.953]]}, "structure_after_r2SCAN": {"cell_angstrom": [10.5, 10.5, 30.0], "elements": "Si O Si O O O O O O Si O O O O Si Si O Si O Si O O O O Si O Si Si O O Si O O Si Si Si O O O Si O Si O O O Si Si Si Si O O O O O O O O O O O Si Si O O Si O O Si O O O O O O O Hf Hf O O Hf O O O Hf O O Hf O Hf O O Hf O Hf O O Hf Hf O O Hf O O Hf O O O O Hf Hf Hf O O O O O Hf O Hf O O O O O O O O Hf Hf O O O Hf Hf Hf O O O O O O Hf Hf O Lu O C O O O Lu O O O O C O C O C C O C O O O O", "tags": "00010100001101010001111001111001111101100101001000011001000111011110001111212111112121212121211111221211212122221112212222211211122122121222122211111111111111111111111", "positions_angstrom": [[9.522, 5.212, 6.46], [1.116, 10.161, 7.671], [8.882, 2.516, 6.454], [1.161, 5.94, 12.661], [2.77, 6.05, 5.628], [8.216, 2.841, 12.374], [8.828, 3.955, 5.676], [6.67, 3.954, 9.026], [2.35, 8.626, 5.746], [1.227, 9.735, 6.081], [10.224, 8.095, 12.456], [9.197, 5.383, 12.45], [7.623, 1.512, 6.186], [4.242, 8.329, 10.041], [9.323, 7.994, 6.4], [3.372, 4.44, 9.198], [2.025, 3.406, 5.365], [4.542, 7.228, 8.911], [2.175, 1.933, 7.416], [2.364, 6.967, 13.091], [8.204, 0.636, 10.792], [0.925, 1.735, 9.728], [2.58, 2.149, 11.764], [5.944, 7.46, 8.092], [6.15, 8.318, 6.712], [3.248, 0.734, 13.951], [10.288, 6.508, 11.988], [9.837, 8.022, 9.515], [3.137, 0.228, 9.278], [8.635, 5.38, 7.828], [1.447, 2.0, 5.959], [5.983, 10.036, 9.926], [6.132, 2.225, 10.927], [4.317, 9.947, 10.142], [9.259, 3.891, 11.754], [1.453, 2.844, 10.838], [1.71, 0.561, 5.238], [4.243, 3.118, 9.447], [4.024, 10.392, 11.707], [3.375, 7.465, 6.196], [9.518, 6.581, 5.618], [7.331, 1.58, 11.817], [7.717, 8.217, 6.292], [4.245, 5.766, 9.56], [3.365, 7.484, 7.822], [2.111, 4.739, 6.342], [0.912, 8.977, 11.695], [8.258, 4.146, 8.803], [6.875, 0.624, 7.353], [3.033, 4.495, 7.637], [9.944, 7.774, 7.906], [6.742, 0.718, 13.001], [0.242, 3.267, 11.806], [5.924, 9.937, 6.805], [8.842, 2.826, 8.051], [8.358, 8.597, 9.935], [4.935, 7.755, 5.741], [0.576, 4.932, 6.84], [10.242, 9.147, 5.712], [0.444, 9.078, 10.129], [7.625, 10.037, 9.748], [5.773, 2.69, 9.437], [5.98, 1.523, 8.345], [10.154, 6.648, 10.352], [2.741, 0.688, 12.449], [8.956, 4.192, 10.215], [5.27, 8.522, 14.658], [1.67, 0.915, 8.568], [10.326, 1.927, 6.082], [8.086, 10.448, 8.198], [2.046, 4.175, 10.105], [1.295, 10.442, 12.236], [4.468, 3.552, 19.752], [3.347, 9.398, 17.078], [0.717, 4.645, 24.201], [4.88, 6.677, 14.798], [7.722, 6.09, 22.671], [3.759, 6.525, 16.408], [7.764, 8.866, 20.162], [9.541, 7.892, 20.135], [6.112, 6.205, 18.629], [8.58, 9.394, 16.688], [5.965, 2.254, 22.195], [7.663, 10.28, 18.663], [0.71, 2.201, 24.138], [0.206, 8.592, 16.626], [2.466, 3.497, 23.778], [0.742, 6.222, 20.538], [5.967, 3.504, 23.782], [0.72, 1.666, 20.392], [4.22, 9.895, 24.198], [4.296, 10.37, 18.597], [9.464, 7.497, 22.18], [2.411, 7.81, 20.196], [2.066, 6.924, 18.321], [7.506, 3.561, 19.992], [2.254, 7.969, 16.502], [7.91, 5.2, 18.925], [5.97, 10.224, 22.384], [7.723, 9.902, 24.196], [5.946, 7.698, 19.966], [2.47, 4.968, 22.386], [8.899, 1.324, 18.281], [0.663, 5.384, 18.753], [9.467, 10.223, 22.374], [9.437, 6.574, 18.549], [2.465, 2.247, 22.19], [4.244, 1.054, 20.55], [4.22, 0.838, 22.676], [9.47, 8.751, 23.764], [0.718, 0.835, 22.663], [9.459, 2.251, 22.184], [7.762, 6.381, 20.577], [0.792, 8.839, 20.441], [7.704, 0.988, 20.528], [7.718, 2.209, 24.147], [4.22, 6.086, 22.674], [2.265, 8.093, 11.906], [2.471, 8.749, 23.768], [5.98, 7.502, 22.189], [2.474, 7.495, 22.185], [2.472, 10.22, 22.377], [4.214, 4.647, 24.206], [0.515, 5.229, 16.394], [4.034, 8.938, 20.0], [0.72, 7.454, 24.133], [2.885, 1.265, 18.37], [9.333, 2.253, 19.905], [5.936, 2.303, 20.105], [7.73, 7.458, 24.146], [5.969, 4.974, 22.392], [5.315, 4.157, 16.924], [7.718, 0.842, 22.669], [0.719, 6.081, 22.667], [2.612, 2.361, 19.904], [4.213, 2.204, 24.151], [5.989, 9.041, 18.4], [4.225, 7.455, 24.144], [7.719, 4.652, 24.202], [9.469, 4.968, 22.382], [4.139, 6.416, 20.422], [5.975, 8.752, 23.774], [9.465, 3.498, 23.774], [0.721, 9.895, 24.188], [4.111, 5.242, 18.467], [9.716, 9.267, 18.516], [9.68, 9.067, 17.22], [6.774, 6.308, 10.733], [8.954, 1.229, 14.964], [5.972, 1.087, 18.485], [5.179, 10.469, 14.096], [6.788, 0.832, 15.72], [4.595, 3.331, 14.086], [6.378, 5.421, 15.413], [2.376, 3.525, 14.758], [-0.083, 4.553, 15.637], [9.752, 4.02, 18.972], [6.675, 6.482, 11.866], [2.15, 4.106, 18.872], [6.379, 4.658, 16.458], [3.478, 3.408, 14.414], [7.521, 4.445, 17.022], [7.888, 1.024, 15.329], [6.594, 6.671, 13.012], [3.777, 6.202, 13.208], [9.84, 3.902, 14.897], [2.138, 7.694, 14.524]]}, "run_times": ["melt and quench of 2 cells with the learned potential PET-MAD, 64 runs (167 atoms): 2,391 to 5,762 s each on 4 vCPUs (AMD EPYC, Intel Xeon).", "r²SCAN relaxation, 122 runs (167 atoms): 195 to 1,183 s each on 16 vCPUs (AMD EPYC, Intel Xeon).", "HSE06 single point, 4 runs (167 atoms): 502 to 599 s each on 16 vCPUs (AMD EPYC).", "r²SCAN relaxation (167 atoms): 534 s on 16 vCPUs (AMD EPYC)."]}